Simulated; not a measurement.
{"formula": "LiMn3Se2S4", "space_group": "P-3m1", "property": "magnetocrystalline anisotropy and orbital moments", "method": {"name": "r²SCAN with spin–orbit coupling, in the projected form, by second variation, summed by tetrahedra", "program": "dft", "known_error": "On 20 ferromagnetic metals in our tests, given their measured structures and orders, it had the measured easy direction for 16 and the anisotropy constant within a factor of two for 10, but another order can reverse its sign. r²SCAN has no unique form for spins that can tilt. On 60 random magnets with small cells, in the DFT code but with smearing, older PAW data and coarser k-meshes, the spin–orbit part in its multicollinear form, which we trust less, differed from the projected form's by a median of 21%, and had the other sign for 6. In the projected form, second variation came within 10% of self-consistent runs for 56 of the 58 of those that had both."}, "notes": ["The anisotropy is for 0 K, and includes the dipolar energy. We haven't tested the orbital moments against measurements.", "An element's sites are numbered as they come in the structure.", "The remaining notes are on the crystal's structure and ground state.", "Without a U, r²SCAN+rVV10 can turn an insulating sulfide or selenide with moments into a metal, as r²SCAN did GaV₄S₈ in our tests, though most such metals had no gap in HSE06 either.", "r²SCAN+rVV10 can give a metal moments that are too large, or that the real one lacks, and can choose the wrong order."], "caution": "Some of these results are doubtful; see the notes after them.", "structure": {"cell": {"a": 3.468, "c": 17.283}, "sites": [["Li", "1a", 0, 0, 0], ["Mn", "1b", 0, 0, 0.5], ["Mn", "2c", 0, 0, 0.1745], ["Se", "2d", "1/3", "2/3", 0.4166], ["S", "2d", "1/3", "2/3", 0.0934], ["S", "2d", "1/3", "2/3", 0.752]], "relaxed_in": "r²SCAN+rVV10", "starting_structure": "a calculated one from the Open Quantum Materials Database"}, "values": {"anisotropy_constant_MJ_per_m3": -0.2, "anisotropy_energy_meV_per_magnetic_atom": -0.075, "easy_plane_at_right_angles_to": "c", "direction_is_clear_of_the_k_point_error": false, "spin_magnetisation_T": 0.65, "orbital_moments_μB": {"spins along c": {"Mn1": 0.029, "Mn2": 0.002, "Se": 0.017}, "spins along a": {"Mn1": 0.027, "Mn2": 0.003, "Se": 0.018}}}, "ground_state": {"method": "r²SCAN+rVV10", "program": "dft", "energy_above_hull_meV_per_atom": 28, "magnetic_order": "ferromagnetic"}, "notes_on_the_results": {"notes": ["Spin–orbit coupling is added to the collinear state by second variation. In r²SCAN the spin moments within atomic spheres are Mn1 3.24, Mn2 3.47, Se −0.15, S1 −0.04, S2 −0.14 μB.", "The spins come out lying in the plane at right angles to c. Along c they cost 0.075 meV per magnetic atom more, so K = −0.200 MJ/m³, to within about 0.137 from the k-points and how they are summed. K is too near its error, so which direction is easier isn't settled.", "In meV per magnetic atom, the energy along a less that along c is made of −0.003 from spin–orbit coupling in second variation with smearing, −0.011 from removing the smearing and −0.060 from the dipolar fields between the atoms (without a sample's shape). Half the change in each element's spin–orbit energy is Li +0.000, Mn +0.014, Se −0.007, S +0.003. That splits what two elements cause together equally between them, and would add up to the first part if second order were exact. Here the shares add up to +0.010, which is far from it, so they are at best a rough guide to which element causes the anisotropy.", "Orbital moments are means over a site's atoms, projected on orthogonalised (Löwdin) atomic orbitals, in second variation, and positive where parallel to the atom's spin.", "The anisotropy field 2|K|/M would be 0.77 T, but no field, magnetic hardness or energy product is given as a value, since K's sign isn't settled.", "The dipolar part is summed over the spin density of the run without spin–orbit coupling. It leaves out each atom's field on itself, taking an atom to be all the points that lie nearest to it. With touching spheres as the atoms, it would be −0.059 meV per magnetic atom, in place of −0.060.", "In its projected form, r²SCAN sees the spin density only along the direction that is being tested, so a tilt of the spins away from that direction has no exchange field.", "By the DFT code's own check, second variation's spin–orbit part may be off even in sign, through terms of higher order in the coupling or too coarse a k-mesh.", "The finest k-mesh has 8,748 points. The directions' energies are summed on it by tetrahedra, which have no smearing but converge more slowly with the k-mesh. The density, the spin and orbital moments and the elements' shares have a Gaussian smearing of 0.1 eV. The PAW data and the cutoff, of 528 eV, are the defaults of the DFT code.", "The remaining notes are on the crystal's structure and ground state.", "The crystal's relaxation moved far from the starting structure."]}, "run_times": {"this_property": ["r²SCAN single point (10 atoms, 324 k-points, spin-polarised): 20 s on 4 vCPUs (Intel Xeon).", "NumPy and SciPy, dipolar sum over the spin density: 6 s on 4 vCPUs (Intel Xeon).", "r²SCAN single point with force-theorem magnetic anisotropy, continued from the converged state, 2 runs (10 atoms, 324 k-points, spin-polarised): 1.8 min (2,592-point k-mesh for the non-self-consistent bands) and 4.5 min (8,748-point k-mesh for the non-self-consistent bands) on 4 vCPUs (Intel Xeon).", "Together these used 27 vCPU-minutes."]}}